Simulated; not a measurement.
{"formula": "Tl2MgMnO6", "space_group": "R3", "property": "magnetic ground state among collinear orders", "method": {"name": "r²SCAN", "program": "dft", "known_error": "On insulators without a U in our tests, it told rightly whether a magnet has a net moment or is an antiferromagnet in 124 of 135, missed measured ordered moments by 0.4 μB on average, and gave an order to 9 of 22 that really have none. Its competing phases and elements may have used any of our builds. Put on one zero, their energies agreed within 0.13 meV per atom in nine of ten, but about one magnetic run in fifty ended in another state."}, "notes": ["The moments are spins alone, and a site's is that within a sphere whose radius is about 0.4 of its atom's shortest bond.", "The values with spin–orbit coupling rest on a further run, with no atom moved and the spins started along c. All the others leave it out."], "caution": "Some of these results are doubtful; see the notes after them.", "structure": {"cell": {"a": 5.367, "c": 13.566}, "sites": [["Tl", "3a", 0, 0, 0], ["Tl", "3a", 0, 0, 0.4994], ["Mg", "3a", 0, 0, 0.233], ["Mn", "3a", 0, 0, 0.7295], ["O", "9b", 0.0098, 0.6055, 0.4713], ["O", "9b", 0.0777, 0.3609, 0.3102]], "relaxed_in": "r²SCAN", "starting_structure": "a calculated one from the Alexandria database"}, "values": {"magnetic_order": "antiferromagnetic", "kind_of_order_is_decided_in_this_method": true, "net_moment_μB_per_formula_unit": 0.0, "site_moments_μB": {"Mn": [2.49, -2.49]}, "with_spin_orbit": {"sizes_of_spin_moments_μB": {"Mn": 2.49}}, "without_it_on_the_same_k_points": {"sizes_of_spin_moments_μB": {"Mn": 2.49}}, "list_of_orders": [{"order": "the ground state's order (spins opposed in 2/3 of the Mn–Mn pairs at 5.37 Å and 2/3 at 5.48 Å)", "energy_meV_per_magnetic_atom": -14.5}, {"order": "spins opposed in 2/3 of the Mn–Mn pairs at 5.37 Å and 1/3 at 5.48 Å", "energy_meV_per_magnetic_atom": -13.2}, {"order": "spins opposed in none of the Mn–Mn pairs at 5.37 Å and all at 5.48 Å", "energy_meV_per_magnetic_atom": -3.5}, {"order": "parallel spins", "energy_meV_per_magnetic_atom": 0}]}, "ground_state": {"method": "r²SCAN", "program": "dft", "energy_above_hull_meV_per_atom": 33}, "notes_on_the_results": {"notes": ["By their coarse meshes of k-points, the list's energies can be several meV off.", "Spins are opposed in 2/3 of the Mn–Mn pairs at 5.37 Å and in 2/3 at 5.48 Å. The spins form alternating (012) layers, 3.8 Å apart.", "This is the lowest state found from five collinear starts. The list's distances and energies, per Mn, are from rougher runs with fewer k-points, on the structure relaxed from parallel spins. With the full k-points, and relaxed only where that promised a gain, this state lies 14.5 meV per Mn below parallel spins. Relaxing this order promised next to no gain, so its structure is the one to which the parallel start relaxed. The list leaves out the state without moments, which lies at +2280.", "Without a U, the gap in r²SCAN of a compound with moments on an open d shell can be several times too narrow."]}}